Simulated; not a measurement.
{"formula": "Cu3In3Ta2S8", "space_group": "C2", "property": "relaxed structure and formation energy", "method": {"name": "r²SCAN", "program": "dft", "known_error": "On compounds other than oxides and halides in our tests, it missed measured formation enthalpies by 0.06 eV per atom and volumes by 1.6% on average. Its competing phases and elements may have used any of our builds. Put on one zero, their energies agreed within 0.13 meV per atom in nine of ten, but about one magnetic run in fifty ended in another state."}, "notes": ["The values with spin–orbit coupling rest on a further run, with no atom moved. All the others leave it out.", "The hull is built from a list of measured and predicted phases of these elements, in the same method. Most of those were relaxed by a learned potential and then loosely by DFT, which in a few left the potential's cell as it was.", "In our tests the cohesive energies of 22 transition metals missed by 0.4 eV per atom on average, and a compound carries its elements' errors in proportion.", "A label such as Cu1 counts that element's sites, in the structure's order.", "Our list of phases has no other structure of this formula, so none was compared.", "r²SCAN puts Cu's and Ag's filled d levels too high, so such a compound's gap is typically 0.6 to 1.1 eV too narrow, and can close."], "caution": "Some of these results are doubtful; see the notes after them.", "values": {"formation_energy_eV_per_atom": -0.7, "energy_above_hull_meV_per_atom": 116, "cohesive_energy_eV_per_atom": 4.35, "band_gap_eV": 2.04, "gap_is_direct": false, "least_direct_gap_eV": 2.23, "density_g_per_cm3": 4.7, "volume_Å3_per_atom": 25.48, "magnetic_order": "none", "formation_energy_with_spin_orbit_eV_per_atom": -0.695, "band_gap_with_spin_orbit_eV": 2.01, "least_direct_gap_with_spin_orbit_eV": 2.19, "dimensions_of_bonding": 3, "is_polar": true, "nearest_neighbours_Å": {"Ta–S": 2.28, "Cu–S": 2.32, "In–S": 2.98}, "neighbours": {"Cu1 and Cu2": "4 S at 2.32 to 2.36 Å and 2 Ta at 2.77 to 2.78 Å [CuS₄ tetrahedron, angles 105 to 117°]", "In1": "8 S at 3.20 to 3.80 Å and 2 Ta at 3.80 Å", "In2": "5 S at 2.98 to 3.34 Å [1 more S at 3.98 Å]", "Ta": "4 S (2 at 2.28 and 2 at 2.30 Å) and 3 Cu (2 at 2.77 and 1 at 2.78 Å) [TaS₄ tetrahedron, angles 107 to 115°]", "S1 and S2": "1 Ta at 2.30 Å, 2 Cu at 2.32 to 2.36 Å and 2 In (1 at 3.20 to 3.25 and 1 at 3.66 to 3.80 Å)", "S3": "1 Ta at 2.28 Å, 1 Cu at 2.32 Å (Ta–S–Cu 74°) and 3 In (2 at 3.28 and 1 at 3.34 Å)", "S4": "1 Ta at 2.28 Å, 1 Cu at 2.32 Å (Ta–S–Cu 74°) and 2 In at 2.98 and 2.99 Å"}, "shortest_distances_of_other_pairs_Å": {"Cu–In": 3.74, "Cu–Cu": 3.8}, "lowest_mixture_of_other_formulas": [{"formula": "Cu2Ta3S6", "space_group": "Cmc2_1", "share_of_atoms": 0.458, "formation_energy_eV_per_atom": -1.046, "structure_is_from": "the Materials Project"}, {"formula": "CuInS2", "space_group": "I-42d", "share_of_atoms": 0.25, "formation_energy_eV_per_atom": -0.64, "structure_is_from": "the Materials Project"}, {"formula": "InS", "space_group": "P6_3/mmc", "share_of_atoms": 0.25, "formation_energy_eV_per_atom": -0.707, "structure_is_by_analogy": true}, {"formula": "Cu", "share_of_atoms": 0.042}], "energy_above_that_mixture_meV_per_atom": 116}, "structure": {"cell": {"a": 19.455, "b": 5.546, "c": 7.604, "beta": 96.46}, "sites": [["Cu", "2a", 0, 0, 0], ["Cu", "4c", 0.124, 0.4968, 0.1747], ["In", "2b", 0, 0.7986, 0.5], ["In", "4c", 0.1872, 0.1371, 0.7357], ["Ta", "4c", 0.1299, -0.0037, 0.1904], ["S", "4c", 0.0373, 0.2306, 0.2476], ["S", "4c", 0.0946, 0.7682, 0.9437], ["S", "4c", 0.1612, 0.7358, 0.4177], ["S", "4c", 0.2154, 0.2492, 0.1205]], "relaxed_in": "r²SCAN", "before_relaxation": {"source": "a calculated one from the Open Quantum Materials Database", "space_group": "C2", "cell": {"a": 19.55, "b": 5.563, "c": 7.334, "beta": 96.09}, "sites": [["Cu", "2a", 0, 0, 0], ["Cu", "4c", 0.1255, 0.501, 0.1795], ["In", "2b", 0, 0.7456, 0.5], ["In", "4c", 0.1841, 0.2209, 0.7162], ["Ta", "4c", 0.1306, 0.0011, 0.1914], ["S", "4c", 0.0384, 0.2339, 0.2574], ["S", "4c", 0.0949, 0.7708, 0.9365], ["S", "4c", 0.1647, 0.744, 0.4294], ["S", "4c", 0.2171, 0.2534, 0.1238]]}}, "notes_on_the_results": {"notes": ["DFT reaches this structure both by itself and after a learned potential has taken the relaxation's first steps. No distortion of lower symmetry was looked for, except any that an order of spins or orbitals brings, so the crystal may be unstable against one.", "The crystal's relaxation moved far from the starting structure.", "Through its 4 S, Cu1 shares edges with 2 In and 2 Ta, and corners with 4 Cu (Cu–S–Cu 109 to 111°) and 4 In. Through its 4 S, Cu2 shares edges with 2 In and 2 Ta, and corners with 2 Cu (Cu–S–Cu 109 to 111°) and 5 In. Through its 8 S, In1 shares edges with 4 Cu, 4 In and 2 Ta, and corners with 6 Cu, 2 In and 4 Ta. Through its 5 S, In2 shares edges with 1 Cu, 1 In and 1 Ta, and corners with 4 Cu, 5 In (In–S–In 107 to 170°) and 3 Ta. Through its 4 S, Ta shares edges with 3 Cu and 2 In, and corners with 5 In.", "The formation energy is relative to fcc Cu, tetragonal In, bcc Ta and orthorhombic S₈.", "The InS in the mixture lies 5 meV per atom below a measured form, which is in space group Pnnm (COD 1540925).", "No moments survive from a start with parallel spins.", "The band gap is indirect, from the zone-boundary point k = (0.5, 0.5, 0) to Γ. The least direct gap lies at the zone-boundary point k = (0, 0, 0.5). Here k is in the reciprocal axes of the conventional cell."]}, "run_times": {"relaxation_and_ground_state": ["The learned potential PET-MAD, first guess at the structure, which DFT may not use (16 atoms): 21 s on 4 vCPUs (AMD EPYC).", "r²SCAN single point, 3 runs (16 atoms): from 9 s (15 k-points) to 20 s (24 k-points, spin-polarised) on 4 vCPUs (AMD EPYC), summing to 47 s.", "r²SCAN relaxation, 3 runs (16 atoms): from 11 s (135 k-points, 2 steps) to 18 s (24 k-points, 9 steps) on 16 vCPUs, summing to 42 s.", "r²SCAN relaxation (16 atoms, 15 k-points, 4 steps): 19 s on 4 vCPUs (AMD EPYC).", "r²SCAN single point with band energies, 3 runs (16 atoms, 24 k-points): from 11 s (bands at 27 k-points) to 20 s (bands at 63 k-points) on 16 vCPUs (AMD EPYC), summing to 50 s.", "r²SCAN+SOC single point with band energies (16 atoms, 15 k-points, bands at 11 k-points): 21 s on 16 vCPUs (AMD EPYC).", "Together these used 36 vCPU-minutes."]}}